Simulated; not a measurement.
{"formula": "Ir4Zn3Ga", "space_group": "I4/mmm", "property": "optical response and colour of a metal", "method": {"name": "r²SCAN", "program": "dft", "known_error": "In our tests on 21 metals, its reflectance near 633 nm missed the measured one by 4 percentage points in the median, but by 19 to 28 in copper, TiN and AuAl₂, and in an earlier test by 38 in VN."}, "notes": ["The spectrum is that of independent particles, without local fields or spin–orbit coupling. The free electrons' damping isn't calculated, but taken as 0.1 eV. The transitions between bands are smeared by 0.1 eV, and their lifetimes, which would smooth peaks and dips, are left out.", "A reflectance is a flat surface's at normal incidence, and the colour is that of its mirror reflection in daylight. They and ε are means over polarisations. The film is free-standing and has that mean ε, and the sunlight is AM1.5G. The sphere is far smaller than the wavelength, and a value for a range is a mean over photon energy. The dip is the lowest clear local minimum from 390 to 750 nm, and its place is only rough.", "The lowest plasmon is taken as the first energy at which ε₁ rises through zero with an ε₂ under 2, or under 5 if that zero is sharp. The strongest peak of energy loss can lie far higher. Over 8 eV ε₁ often grazes zero, so the plasmon can be many eV wide, and another zero could have counted. Its energy hasn't been tested against measurement."], "structure": {"cell": {"a": 4.251, "c": 12.018}, "sites": [["Ir", "8g", 0, 0.5, 0.1241], ["Zn", "2a", 0, 0, 0], ["Zn", "4e", 0, 0, 0.2483], ["Ga", "2b", 0, 0, 0.5]], "relaxed_in": "r²SCAN", "starting_structure": "a calculated one from the Alexandria database"}, "values": {"unscreened_plasma_energy_of_free_electrons_eV": 7.42, "least_unscreened_plasma_energy_over_polarisations_eV": 7.35, "polarisation_of_plasmon_and_onset": "none, as they are those of the mean ε", "lowest_plasmon_eV": 20.09, "interband_onset_eV": null, "reflectance_percent": {"450 nm": 45, "550 nm": 40, "633 nm": 35, "650 nm": 37}, "permittivity_at_633_nm": {"ε1": 0.83, "ε2": 7.5}, "dip_in_reflectance": {"wavelength_nm": 630, "reflectance_percent": 35}, "interband_ε2": {"0.5 eV": 35, "0.75 eV": 17, "1 eV": 8.4, "1.25 eV": 4.8, "1.5 eV": 4.0, "2 eV": 7.4, "3 eV": 12, "5 eV": 5.6}, "colour_CIELAB": {"L*": 69, "a*": -3, "b*": -6, "C*": 7}, "sunlight_absorbed_by_an_opaque_piece_percent": 35, "daylight_through_a_10_nm_film_percent": 38, "width_of_hyperbolic_range_eV": 0.0, "absorption_of_a_small_sphere_in_water_um2_per_um3": {"400 to 700 nm": 20, "700 to 1350 nm": 7.5}, "mean_interband_ε2_from_800_to_2500_nm": 12}, "ground_state": {"method": "r²SCAN", "program": "dft", "energy_above_hull_meV_per_atom": 24, "magnetic_order": "none"}, "notes_on_the_results": {"notes": ["The free electrons' plasma energy is 7.42 eV (7.5 across c and 7.3 along c). The mean ε₁ first rises through zero at 1.92 eV, but with an ε₂ of 7.0 that is too damped to count as a plasmon. The lowest zero that is sharp, or has little loss, is the plasmon at 20.09 eV.", "Up to 8 eV, the mean ε₂ of the transitions between bands has local peaks of 13 at 2.6 eV and 8.7 at 6.8 eV. It is already over 1 at 0.3 eV, the lowest energy that is looked at, so no onset is given. A clear window, in which it stays under 1 just above the plasmon, is looked for only where the plasmon lies under 5 eV.", "Between 0.5 and 5 eV, a small sphere of it in water absorbs with its most prominent peak at 4.88 eV, where its cross-section for each volume is 67 μm² per μm³ and ε is −0.24 + 6.0i. The sphere's plasmon needs ε₁ near −3.5 and a small ε₂.", "The remaining notes are on the crystal's structure and ground state.", "Spin–orbit coupling takes the ground state's density of states at the Fermi level from 0.36 to 0.44 per eV per atom."]}, "run_times": {"this_property": ["r²SCAN single point with independent-particle optics (8 atoms, 576 k-points, 115 bands, k·p interpolation between the k-points): 1.7 min on 4 vCPUs (Intel Xeon)."]}}